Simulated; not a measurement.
{"material": "amorphous Zr₁O₁.₄₅N₀.₃₆ on monolayer WSe₂", "family": "amorphous insulators on monolayer channels", "design": {"channel": "WSe2", "host": "Zr", "guest": "Zr", "share": 0.5, "nitrogen": 0.2}, "what": "one periodic stack of amorphous Zr₁O₁.₄₅N₀.₃₆ and monolayer WSe₂, with two interfaces", "formula": "W12Zr42H8N16O64Se24", "method": "A stack is periodic, with one perfect trigonal prismatic sheet of 12 formula units between the two faces of a film of the insulator. The film was melted and quenched alone by the learned potential PET-MAD, with every mass set to 25 u, and four hydrogens on each face, which extra anions balance (two H₂O in an oxide). Restraints kept it within 21 Å, the anions apart, and each hydrogen on an anion near its face. That potential, with D3's dispersion, laid the sheet on the film and set the stack's height. Then r²SCAN+rVV10 relaxed its atoms for up to about eight steps at Γ, and r²SCAN at one other k-point lined up the sheet and the film's middle by the potentials at their atoms. The insulator's edges are medians over 6 cells of the glass alone, which PET-MAD quenched and r²SCAN relaxed. They are from PBE0 with 1/ε∞ of exact exchange, in one snapshot of PET-MAD's zero-point and 300 K vibrations. The sheet is cut from the 2H crystal, as r²SCAN+rVV10 relaxes that. Its edges are the free sheet's in HSE06, each moved as spin–orbit coupling moves r²SCAN's. The code is our DFT code, but for the crystal, the spin–orbit shifts and the glass's ε∞, which are VASP's.", "check_against_measurements": {"summary": "This method failed its check, against 20 barriers for holes by photoemission on MoS₂ and WS₂ of one or more layers. A change of insulator was 1.31 eV off (root mean square), where 0.5 was allowed and predicting no change gives 1.28. The values were 1.0 eV off, and the worst, one each of TiO₂ and ZnO, 2.5 eV. Three changes of channel on silica were 0.95 eV off, against 0.57. Six conduction edges by internal photoemission were from 0.4 eV too low to 1.4 eV too high. These figures are from before hydrogen was tethered to the anions in the melt. The channel's gap, which the barrier for electrons subtracts, is unchecked, as are the density, the permittivity and the bonds.", "properties": {}}, "caveats": ["The barriers rest on the dipoles of the film's faces, which the potential and the assumed amount of hydrogen set, and the standard errors leave that out. The potential feels no long-range field, and nothing keeps a film unpolarised. So a stack's barriers are for the film's middle, between faces whose own can differ by 2 eV. An insulator that is grown on a sheet may meet it quite differently, and its screening of the sheet's gap isn't included.", "A stack has a gap if r²SCAN gives it over 0.3 eV at its one k-point. The others are averaged in, and the mean is unsound if they are the majority.", "By our own rule, a cell is partly crystallised if its cations' strongest Bragg peak is over half a perfect crystal's. Glassy ones have 0.15 to 0.4 of it, and some lie between.", "The hybrid's gaps of these glasses can miss those of real films by about 2 eV either way. Silica's is 9.9 eV against a measured 8.9 (Afanas'ev and Stesmans, 2000).", "The quick quench leaves defects in some films, such as molecules of water, or silicon with under four anions."], "this_stack": {"electron_barrier_ev": 0.607, "hole_barrier_ev": 1.769, "r2scan_gap_at_one_k_point_ev": 2.211}, "mean_of_all_stacks": {"electron_barrier_ev": 0.966, "hole_barrier_ev": 1.41, "percent_with_a_gap": 100.0}, "partly_crystallised": false, "strongest_bragg_peak_of_the_cations": 0.282, "closest_pair_across_without_hydrogen": {"atoms": "Se–O", "angstrom": 3.18}, "hydrogens_on_no_anion": 0, "oxygens_with_two_or_more_hydrogens": 0, "quench_ps": 14.4, "structure_from_learned_potential": {"lattice_angstrom": [[11.424, 0.0, 0.0], [-5.712, 9.894, 0.0], [0.0, 0.0, 25.293]], "sites_fractional": [["W", 0.1568, 0.6374, 0.0578], ["Se", 0.8248, 0.3064, 0.992], ["Se", 0.8251, 0.3047, 0.1238], ["W", 0.3247, 0.9729, 0.0574], ["Se", 0.9897, 0.6368, 0.9925], ["Se", 0.9918, 0.6401, 0.1238], ["W", 0.1569, 0.1381, 0.0568], ["Se", 0.8256, 0.8054, 0.9909], ["Se", 0.8244, 0.8066, 0.1223], ["W", 0.3245, 0.4727, 0.0566], ["Se", 0.9915, 0.1396, 0.9908], ["Se", 0.9903, 0.1379, 0.1224], ["W", 0.4915, 0.8056, 0.0564], ["Se", 0.1577, 0.4723, 0.9912], ["Se", 0.1586, 0.4717, 0.1231], ["W", 0.4928, 0.3066, 0.0574], ["Se", 0.1584, 0.972, 0.9913], ["Se", 0.1576, 0.9726, 0.1228], ["W", 0.6586, 0.639, 0.0568], ["Se", 0.3249, 0.3053, 0.9915], ["Se", 0.3242, 0.3055, 0.1217], ["W", 0.8243, 0.9726, 0.0562], ["Se", 0.4919, 0.6383, 0.9906], ["Se", 0.4914, 0.6391, 0.1222], ["W", 0.6585, 0.1401, 0.0575], ["Se", 0.322, 0.8033, 0.9923], ["Se", 0.3254, 0.8057, 0.1225], ["W", 0.8249, 0.4716, 0.0586], ["Se", 0.4924, 0.1407, 0.992], ["Se", 0.4914, 0.1395, 0.1232], ["W", 0.9914, 0.8057, 0.0571], ["Se", 0.6609, 0.4722, 0.9922], ["Se", 0.6575, 0.4731, 0.1235], ["W", 0.9914, 0.3056, 0.0572], ["Se", 0.6569, 0.9742, 0.9908], ["Se", 0.6578, 0.9717, 0.1223], ["Zr", 0.4783, 0.883, 0.4173], ["Zr", 0.6583, 0.3606, 0.8412], ["O", 0.3012, 0.4348, 0.6718], ["Zr", 0.1416, 0.288, 0.4819], ["Zr", 0.6674, 0.199, 0.394], ["Zr", 0.6457, 0.7469, 0.4708], ["O", 0.9697, 0.7399, 0.55], ["O", 0.0456, 0.9728, 0.3633], ["O", 0.8693, 0.204, 0.7437], ["N", 0.5347, 0.6988, 0.6718], ["O", 0.7696, 0.3534, 0.778], ["N", 0.4217, 0.7952, 0.6029], ["O", 0.3928, 0.4482, 0.3791], ["O", 0.6929, 0.1933, 0.8603], ["O", 0.3217, 0.7465, 0.3645], ["Zr", 0.2818, 0.2103, 0.7781], ["Zr", 0.2264, 0.5271, 0.801], ["O", 0.1992, 0.4607, 0.3362], ["O", 0.5891, 0.5287, 0.4661], ["Zr", 0.3335, 0.9163, 0.6079], ["O", 0.8536, 0.3043, 0.3646], ["Zr", 0.4518, 0.331, 0.4179], ["N", 0.5595, 0.9667, 0.7768], ["O", 0.0722, 0.216, 0.6406], ["O", 0.2667, 0.2852, 0.5513], ["Zr", 0.6308, 0.846, 0.6045], ["Zr", 0.9722, 0.9183, 0.5739], ["O", 0.088, 0.3628, 0.8529], ["O", 0.2557, 0.207, 0.4482], ["Zr", 0.5972, 0.1725, 0.5138], ["Zr", 0.2341, 0.9106, 0.8441], ["Zr", 0.1616, 0.7353, 0.7338], ["O", 0.8334, 0.7475, 0.4562], ["Zr", 0.8832, 0.2777, 0.8214], ["O", 0.9659, 0.5889, 0.4594], ["O", 0.1491, 0.929, 0.467], ["Zr", 0.8264, 0.0654, 0.511], ["O", 0.1737, 0.0674, 0.8351], ["O", 0.8813, 0.9398, 0.636], ["Zr", 0.7802, 0.5596, 0.4933], ["O", 0.3581, 0.5932, 0.8589], ["O", 0.1659, 0.8091, 0.6536], ["O", 0.0321, 0.4454, 0.7715], ["O", 0.5999, 0.0126, 0.3647], ["O", 0.1707, 0.692, 0.8151], ["O", 0.5805, 0.3062, 0.3767], ["N", 0.5322, 0.4284, 0.8772], ["O", 0.4634, 0.2741, 0.5016], ["Zr", 0.9635, 0.6321, 0.8366], ["Zr", 0.9733, 0.9547, 0.4354], ["Zr", 0.2801, 0.3377, 0.3118], ["Zr", 0.263, 0.1079, 0.5158], ["O", 0.3854, 0.0321, 0.5428], ["O", 0.3228, 0.4059, 0.7777], ["O", 0.4664, 0.0313, 0.665], ["O", 0.325, 0.2025, 0.3485], ["O", 0.1849, 0.0428, 0.596], ["O", 0.2462, 0.5173, 0.58], ["Zr", 0.6515, 0.4138, 0.6357], ["O", 0.6924, 0.9828, 0.6715], ["N", 0.5835, 0.659, 0.7748], ["O", 0.5315, 0.8457, 0.4933], ["Zr", 0.8891, 0.4117, 0.7122], ["N", 0.0999, 0.4201, 0.4349], ["O", 0.7668, 0.864, 0.5444], ["Zr", 0.914, 0.0888, 0.6953], ["Zr", 0.4842, 0.5224, 0.715], ["Zr", 0.0467, 0.3691, 0.6016], ["N", 0.0255, 0.0511, 0.5132], ["N", 0.6399, 0.8188, 0.8767], ["N", 0.982, 0.268, 0.5296], ["Zr", 0.261, 0.2446, 0.6366], ["Zr", 0.4695, 0.4531, 0.5387], ["Zr", 0.9238, 0.3865, 0.4806], ["O", 0.463, 0.3886, 0.6183], ["N", 0.4167, 0.9593, 0.8768], ["O", 0.7629, 0.1711, 0.4651], ["N", 0.0947, 0.5367, 0.6599], ["O", 0.9759, 0.4848, 0.5551], ["Zr", 0.3573, 0.6821, 0.5296], ["O", 0.6789, 0.521, 0.5627], ["O", 0.8583, 0.0874, 0.8429], ["Zr", 0.1226, 0.7513, 0.4863], ["O", 0.667, 0.2834, 0.6883], ["O", 0.5116, 0.715, 0.4111], ["O", 0.7814, 0.9372, 0.4444], ["N", 0.6805, 0.053, 0.5663], ["O", 0.7492, 0.5668, 0.8212], ["O", 0.9292, 0.8131, 0.8175], ["Zr", 0.0262, 0.6346, 0.6106], ["O", 0.8522, 0.5233, 0.6476], ["O", 0.3344, 0.4945, 0.4833], ["O", 0.0765, 0.1289, 0.7497], ["O", 0.873, 0.448, 0.8688], ["O", 0.3346, 0.2062, 0.7023], ["N", 0.8228, 0.9058, 0.7456], ["Zr", 0.6725, 0.1409, 0.6366], ["Zr", 0.6172, 0.8407, 0.7374], ["N", 0.2744, 0.9364, 0.7615], ["O", 0.4977, 0.065, 0.4464], ["Zr", 0.4704, 0.0722, 0.746], ["O", 0.4742, 0.2223, 0.7942], ["O", 0.3022, 0.6568, 0.7347], ["Zr", 0.3, 0.5608, 0.4037], ["O", 0.3724, 0.4022, 0.2449], ["O", 0.6582, 0.5265, 0.7038], ["Zr", 0.9585, 0.0002, 0.8094], ["O", 0.278, 0.7186, 0.4597], ["O", 0.2045, 0.7424, 0.5554], ["N", 0.7262, 0.3633, 0.4763], ["O", 0.5291, 0.6566, 0.5485], ["O", 0.8749, 0.2717, 0.6474], ["O", 0.0037, 0.1588, 0.4229], ["O", 0.6234, 0.2567, 0.5876], ["O", 0.0855, 0.206, 0.3127], ["Zr", 0.3149, 0.6151, 0.6539], ["Zr", 0.6073, 0.985, 0.8549], ["Zr", 0.7983, 0.6939, 0.7577], ["N", 0.9574, 0.6453, 0.7465], ["Zr", 0.0187, 0.294, 0.3666], ["O", 0.078, 0.7801, 0.887], ["Zr", 0.5394, 0.6141, 0.8544], ["H", 0.048, 0.0393, 0.3384], ["H", 0.2455, 0.1175, 0.3587], ["H", 0.3742, 0.3904, 0.2073], ["H", 0.3426, 0.7561, 0.3273], ["H", 0.414, 0.9745, 0.9166], ["H", 0.7303, 0.854, 0.8956], ["H", 0.451, 0.3598, 0.8988], ["H", 0.1124, 0.3525, 0.8883]]}, "structure_after_r2scan": {"lattice_angstrom": [[11.424, 0.0, 0.0], [-5.712, 9.894, 0.0], [0.0, 0.0, 25.293]], "sites_fractional": [["W", 0.2195, 0.6259, 0.0568], ["Se", 0.8872, 0.2928, 0.991], ["Se", 0.8881, 0.2942, 0.1235], ["W", 0.3876, 0.9603, 0.0572], ["Se", 0.0534, 0.6255, 0.9904], ["Se", 0.0536, 0.6265, 0.1229], ["W", 0.2189, 0.1252, 0.0577], ["Se", 0.8868, 0.7935, 0.9904], ["Se", 0.8864, 0.7919, 0.1224], ["W", 0.3869, 0.46, 0.0566], ["Se", 0.0535, 0.1257, 0.991], ["Se", 0.0526, 0.1257, 0.1236], ["W", 0.5538, 0.7934, 0.0569], ["Se", 0.2192, 0.4588, 0.9907], ["Se", 0.2205, 0.4599, 0.1228], ["W", 0.555, 0.2939, 0.0571], ["Se", 0.2203, 0.9605, 0.9914], ["Se", 0.2196, 0.9581, 0.1231], ["W", 0.72, 0.6259, 0.0561], ["Se", 0.3855, 0.2907, 0.9919], ["Se", 0.3876, 0.2932, 0.1225], ["W", 0.8868, 0.9597, 0.0572], ["Se", 0.553, 0.6269, 0.9904], ["Se", 0.5542, 0.6265, 0.1225], ["W", 0.7214, 0.1275, 0.0579], ["Se", 0.3868, 0.7921, 0.9911], ["Se", 0.3868, 0.7927, 0.1229], ["W", 0.8873, 0.4598, 0.0569], ["Se", 0.5561, 0.128, 0.9916], ["Se", 0.5537, 0.1269, 0.1235], ["W", 0.0533, 0.7922, 0.0565], ["Se", 0.7208, 0.459, 0.9903], ["Se", 0.721, 0.4609, 0.1229], ["W", 0.0534, 0.2924, 0.0572], ["Se", 0.7209, 0.962, 0.9916], ["Se", 0.72, 0.9592, 0.1234], ["Zr", 0.4701, 0.8865, 0.4174], ["Zr", 0.6426, 0.3755, 0.839], ["O", 0.28, 0.4369, 0.6729], ["Zr", 0.1283, 0.2889, 0.4824], ["Zr", 0.6485, 0.2034, 0.3967], ["Zr", 0.63, 0.7456, 0.4729], ["O", 0.951, 0.7365, 0.5511], ["O", 0.0275, 0.9727, 0.3642], ["O", 0.8647, 0.2195, 0.7449], ["N", 0.5124, 0.7002, 0.6715], ["O", 0.7598, 0.369, 0.7761], ["N", 0.3973, 0.7891, 0.6015], ["O", 0.3821, 0.4513, 0.3776], ["O", 0.6779, 0.2106, 0.859], ["O", 0.3171, 0.7512, 0.3636], ["Zr", 0.2578, 0.2027, 0.777], ["Zr", 0.2148, 0.5249, 0.7971], ["O", 0.1875, 0.4647, 0.3359], ["O", 0.5751, 0.5287, 0.4674], ["Zr", 0.3098, 0.9139, 0.6063], ["O", 0.8481, 0.3208, 0.3825], ["Zr", 0.4361, 0.3326, 0.4179], ["N", 0.5423, 0.9835, 0.7744], ["O", 0.0548, 0.2184, 0.6392], ["O", 0.252, 0.2849, 0.5518], ["Zr", 0.6001, 0.8369, 0.605], ["Zr", 0.9565, 0.9169, 0.575], ["O", 0.0752, 0.3755, 0.8528], ["O", 0.2393, 0.2066, 0.4477], ["Zr", 0.5769, 0.1687, 0.5154], ["Zr", 0.2189, 0.9225, 0.8477], ["Zr", 0.1507, 0.7641, 0.7368], ["O", 0.8172, 0.7475, 0.4585], ["Zr", 0.8711, 0.2974, 0.8237], ["O", 0.9488, 0.5856, 0.4586], ["O", 0.1302, 0.9273, 0.4673], ["Zr", 0.8058, 0.0643, 0.513], ["O", 0.1503, 0.0772, 0.8374], ["O", 0.8881, 0.9434, 0.6416], ["Zr", 0.7654, 0.5574, 0.4948], ["O", 0.3425, 0.6034, 0.8559], ["O", 0.1469, 0.8012, 0.6525], ["O", 0.021, 0.4648, 0.7724], ["O", 0.5949, 0.02, 0.3668], ["O", 0.1546, 0.7221, 0.8156], ["O", 0.5627, 0.3081, 0.375], ["N", 0.5252, 0.4478, 0.8784], ["O", 0.4454, 0.2727, 0.502], ["Zr", 0.9457, 0.6525, 0.8368], ["Zr", 0.9567, 0.9549, 0.4367], ["Zr", 0.2651, 0.3396, 0.3104], ["Zr", 0.2456, 0.106, 0.5154], ["O", 0.3667, 0.027, 0.5404], ["O", 0.2996, 0.4032, 0.7764], ["O", 0.441, 0.0222, 0.6641], ["O", 0.3081, 0.2044, 0.3489], ["O", 0.1736, 0.0399, 0.5952], ["O", 0.2229, 0.5116, 0.579], ["Zr", 0.6315, 0.4117, 0.6381], ["O", 0.676, 0.9805, 0.67], ["N", 0.5578, 0.662, 0.7734], ["O", 0.515, 0.8438, 0.4941], ["Zr", 0.8774, 0.4036, 0.7116], ["N", 0.0952, 0.4239, 0.4348], ["O", 0.7517, 0.8668, 0.5491], ["Zr", 0.8966, 0.0904, 0.6946], ["Zr", 0.4665, 0.5242, 0.7135], ["Zr", 0.0214, 0.3649, 0.5994], ["N", 0.0105, 0.0531, 0.5139], ["N", 0.6225, 0.8361, 0.8717], ["N", 0.9629, 0.2674, 0.5261], ["Zr", 0.2435, 0.2479, 0.6362], ["Zr", 0.4551, 0.452, 0.5394], ["Zr", 0.9041, 0.3812, 0.4749], ["O", 0.4466, 0.3967, 0.6202], ["N", 0.4021, 0.9691, 0.8796], ["O", 0.7371, 0.1642, 0.4677], ["N", 0.0679, 0.5226, 0.6575], ["O", 0.9478, 0.4795, 0.5536], ["Zr", 0.3358, 0.6762, 0.5291], ["O", 0.6623, 0.5171, 0.5641], ["O", 0.8413, 0.1043, 0.8446], ["Zr", 0.1066, 0.7489, 0.4848], ["O", 0.6334, 0.2705, 0.6903], ["O", 0.5024, 0.7171, 0.4121], ["O", 0.766, 0.9378, 0.4471], ["N", 0.6535, 0.0497, 0.5659], ["O", 0.7321, 0.5766, 0.8178], ["O", 0.8952, 0.8216, 0.8219], ["Zr", 0.001, 0.6268, 0.6104], ["O", 0.8314, 0.5134, 0.6505], ["O", 0.3239, 0.4941, 0.4835], ["O", 0.056, 0.1271, 0.7488], ["O", 0.8599, 0.4654, 0.8674], ["O", 0.3222, 0.2119, 0.7004], ["N", 0.798, 0.9146, 0.7477], ["Zr", 0.6473, 0.1348, 0.6367], ["Zr", 0.5925, 0.8453, 0.7383], ["N", 0.2585, 0.9683, 0.7633], ["O", 0.4794, 0.0661, 0.4455], ["Zr", 0.4582, 0.0942, 0.7428], ["O", 0.4615, 0.2407, 0.7936], ["O", 0.2794, 0.6671, 0.7336], ["Zr", 0.2909, 0.5641, 0.4027], ["O", 0.3493, 0.3967, 0.2412], ["O", 0.6446, 0.536, 0.7026], ["Zr", 0.9366, 0.0106, 0.8122], ["O", 0.263, 0.7173, 0.4585], ["O", 0.1828, 0.7361, 0.5541], ["N", 0.7058, 0.3605, 0.4749], ["O", 0.5121, 0.6556, 0.5497], ["O", 0.8504, 0.2609, 0.6472], ["O", 0.99, 0.1614, 0.422], ["O", 0.601, 0.2544, 0.5887], ["O", 0.0715, 0.2099, 0.3131], ["Zr", 0.2879, 0.6129, 0.6541], ["Zr", 0.5911, 0.0027, 0.8522], ["Zr", 0.7824, 0.7085, 0.756], ["N", 0.9487, 0.6792, 0.7471], ["Zr", 0.0075, 0.2992, 0.3679], ["O", 0.0575, 0.7977, 0.8892], ["Zr", 0.5246, 0.6272, 0.8538], ["H", 0.0296, 0.0391, 0.3393], ["H", 0.2271, 0.1211, 0.3595], ["H", 0.328, 0.3768, 0.2044], ["H", 0.3325, 0.7616, 0.326], ["H", 0.3907, 0.9457, 0.9193], ["H", 0.7172, 0.873, 0.8872], ["H", 0.4399, 0.3765, 0.8972], ["H", 0.1031, 0.3607, 0.887]]}, "definitions": "The barrier for holes is the channel's valence edge less the insulator's, and that for electrons is the insulator's conduction edge less the channel's. By our own rule, the glass's valence edge passes over one filled level for every 20 anions, which in oxides usually puts it 0.2 to 0.7 eV under the highest, and with nitrogen can put it further. Its conduction edge passes over up to as many empty levels that are spread over fewer than ten atoms.", "run_times": ["r²SCAN and HSE06 on the channel in our DFT code, 2 runs (3 to 12 atoms): 24 to 45 s each on 16 vCPUs (AMD EPYC, Intel Xeon).", "melt, quench and vibrations of the glass with PET-MAD, 6 runs (101 atoms): 2,112 to 2,162 s each on 4 vCPUs (AMD EPYC).", "r²SCAN relaxation of the glass in our DFT code, 6 runs (101 atoms): 88 to 740 s each on 16 vCPUs (AMD EPYC).", "levels of the glass in our DFT code, once with HSE06 and twice with dielectric-dependent PBE0, 6 runs (101 atoms): 194 to 850 s each on 16 vCPUs (AMD EPYC, Intel Xeon).", "melt and quench of the film with PET-MAD, 16 runs (130 atoms): 825 to 1,561 s each on 4 vCPUs (Intel Xeon).", "relaxation of the sheet on the film with PET-MAD and D3, 16 runs (166 atoms): 211 to 730 s each on 4 vCPUs (AMD EPYC, Intel Xeon).", "r²SCAN+rVV10 relaxation of the stack in our DFT code, 16 runs (166 atoms): 84 to 163 s each on 16 vCPUs (AMD EPYC)."]}